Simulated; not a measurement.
{"formula": "BeAl2SiN4", "space_group": "I-42m", "property": "phonon spectrum", "method": {"name": "harmonic phonons by finite displacements in r²SCAN", "program": "The DFT code for the forces and phonopy 4.13 for the interpolation, with our own scripts for the force constants and sums", "known_error": "In our tests of r²SCAN on insulators without moments, the highest optical frequency at Γ, without any longitudinal shift, was typically 1.3% from the measured one (91 crystals) and the entropy at 298 K 1.2% (62), with nine in ten within about 6 and 4%, but one soft polar mode was 30% too low."}, "notes": ["The force constants are from frozen waves at 15 distinct wavevectors, on a superlattice that is at least 16 Å across.", "The LO–TO splitting is from Born charges and ε∞ found by perturbation theory with r²SCAN.", "The optical frequencies at Γ are without the shift of the longitudinal modes.", "The sums over the modes are given whether or not the crystal survives to each temperature, and leave out anharmonicity and thermal expansion.", "An instability between the calculated wavevectors could be missed, as could a weak one to a uniform strain.", "The Debye temperature is that of a Debye spectrum with the same mean frequency, and can lie far from the usual one, which rests on the sound waves.", "The dispersion's lines are in the reciprocal axes of the conventional cell, and run from Γ up to the wave that doubles the primitive cell. A point with * is interpolated, which is least sure for the lowest branches, and can make a real mode imaginary. At ζ = 0 the longitudinal modes have their shift for that direction.", "Wavevectors q are in the reciprocal axes of the conventional cell.", "The remaining notes are on the crystal's structure and ground state.", "The gap in r²SCAN is typically 20 to 30% too narrow, by our tests."], "structure": {"cell": {"a": 4.22, "c": 8.446}, "sites": [["Be", "2a", 0, 0, 0], ["Al", "4d", 0, 0.5, 0.25], ["Si", "2b", 0, 0, 0.5], ["N", "8i", 0.2435, 0.2435, 0.3831]], "relaxed_in": "r²SCAN", "starting_structure": "a calculated one from the Alexandria database"}, "values": {"has_imaginary_modes": false, "highest_frequency_cm-1": 1013, "optical_frequencies_at_gamma_cm-1": [385, 394, 394, 459, 459, 498, 540, 540, 620, 630, 639, 639, 672, 708, 727, 727, 794, 794, 806, 818, 821], "highest_longitudinal_frequency_at_gamma_cm-1": 1013, "frequencies_at_zone_boundary_cm-1": {"q = (1/2, 0, 1/2)": [231, 287, 295, 329, 371, 378, 394, 443, 489, 512, 565, 579, 581, 614, 629, 670, 728, 738, 769, 781, 815, 843, 896, 920], "q = (1/2, 1/2, 0)": [237, 244, 264, 293, 294, 325, 376, 445, 523, 535, 539, 570, 610, 662, 681, 696, 702, 716, 776, 803, 816, 823, 857, 861], "q = (0, 0, 1)": [252, 252, 309, 309, 341, 375, 403, 403, 414, 489, 540, 540, 607, 699, 699, 720, 732, 732, 735, 786, 794, 794, 927, 970]}, "dispersion_cm-1": {"(ζ, 0, 0)": {"ζ = 0": [0, 0, 0, 385, 394, 398, 459, 466, 498, 540, 570, 620, 630, 639, 641, 672, 708, 727, 774, 794, 806, 818, 821, 988], "ζ = 1/4": [150, 153, 196, 347, 383, 413, 418, 452, 511, 545, 553, 611, 612, 630, 642, 661, 720, 731, 772, 787, 809, 829, 832, 974], "ζ = 1/2": [267, 267, 274, 301, 374, 391, 416, 433, 490, 521, 557, 568, 602, 604, 629, 668, 728, 738, 766, 788, 814, 852, 875, 934], "ζ = 3/4": [258, 259, 314, 322, 338, 389, 407, 417, 449, 502, 546, 555, 605, 613, 668, 698, 729, 739, 751, 791, 805, 845, 910, 937], "ζ = 1": [252, 252, 309, 309, 341, 375, 403, 403, 414, 489, 540, 540, 607, 699, 699, 720, 732, 732, 735, 786, 794, 794, 927, 970]}, "(ζ, ζ, 0)": {"ζ = 0": [0, 0, 0, 385, 394, 398, 459, 466, 498, 540, 570, 620, 630, 639, 641, 672, 708, 727, 774, 794, 806, 818, 821, 988], "ζ = 1/8*": [72, 113, 159, 363, 391, 420, 427, 439, 521, 537, 557, 614, 629, 640, 651, 656, 715, 725, 775, 792, 809, 818, 825, 980], "ζ = 1/4": [145, 215, 290, 316, 372, 373, 379, 438, 507, 534, 575, 602, 621, 648, 651, 652, 716, 724, 782, 789, 811, 820, 828, 952], "ζ = 3/8*": [210, 270, 289, 294, 319, 347, 348, 436, 515, 534, 558, 582, 613, 655, 670, 680, 708, 721, 781, 796, 814, 825, 827, 909], "ζ = 1/2": [237, 244, 264, 293, 294, 325, 376, 445, 523, 535, 539, 570, 610, 662, 681, 696, 702, 716, 776, 803, 816, 823, 857, 861]}, "(0, 0, ζ)": {"ζ = 0": [0, 0, 0, 385, 394, 394, 459, 459, 498, 540, 540, 630, 639, 639, 659, 704, 708, 727, 727, 794, 794, 806, 821, 1013], "ζ = 1/4*": [79, 79, 103, 379, 387, 387, 449, 449, 495, 540, 540, 615, 645, 650, 650, 704, 712, 727, 727, 794, 794, 804, 840, 1009], "ζ = 1/2": [152, 152, 205, 363, 366, 366, 428, 428, 486, 540, 540, 567, 624, 673, 673, 711, 720, 729, 729, 794, 794, 797, 875, 998], "ζ = 3/4*": [216, 216, 301, 335, 335, 348, 410, 410, 466, 507, 540, 540, 612, 692, 692, 718, 730, 731, 731, 790, 794, 794, 909, 982], "ζ = 1": [252, 252, 309, 309, 341, 375, 403, 403, 414, 489, 540, 540, 607, 699, 699, 720, 732, 732, 735, 786, 794, 794, 927, 970]}}, "density_of_states": {"bin_width_cm-1": 100, "percent_of_modes": [0, 2, 9, 16, 9, 15, 15, 17, 13, 4, 0]}, "mean_frequency_cm-1": 574, "mean_frequency_by_element_cm-1": {"Be": 550, "Al": 458, "Si": 529, "N": 649}, "debye_temperature_of_the_mean_frequency_K": 1101, "widest_gap_cm-1": 0, "zero_point_energy_meV_per_atom": 106.7, "vibrational_free_energy_meV_per_atom": {"50 K": 107, "100 K": 106, "200 K": 104, "298 K": 98, "600 K": 50, "1000 K": -63}, "vibrational_entropy_J_per_K_mol_atoms": {"50 K": 0.1, "100 K": 0.8, "200 K": 4.2, "298 K": 8.6, "600 K": 21.1, "1000 K": 32.6}, "isochoric_heat_capacity_J_per_K_mol_atoms": {"50 K": 0.3, "100 K": 2.2, "200 K": 8.5, "298 K": 13.9, "600 K": 21.1, "1000 K": 23.4}, "isochoric_specific_heat_at_298_K_J_per_g_K": 0.755, "mean_on_site_force_constant_N_per_m": {"Be": 169, "Al": 390, "Si": 549, "N": 380}, "rms_displacement_along_one_axis_at_298_K_Å": {"Be": 0.07, "Al": 0.053, "Si": 0.05, "N": 0.056}, "rms_displacement_along_one_axis_at_0_K_Å": {"Be": 0.061, "Al": 0.041, "Si": 0.038, "N": 0.047}, "rms_displacement_by_axis_at_298_K_Å": {"Be": {"c": 0.068, "perpendicular to c": 0.071}, "Al": {"c": 0.054, "perpendicular to c": 0.053}, "Si": {"c": 0.048, "perpendicular to c": 0.05}, "N": {"c": 0.056, "perpendicular to c": 0.057}}}, "ground_state": {"method": "r²SCAN", "program": "dft", "energy_above_hull_meV_per_atom": 50, "magnetic_order": "none"}, "notes_on_the_results": {"notes": ["The zone's boundary is listed only where a wave doubles the cell. The softest mode there has 39% of its kinetic energy on Al, 30% on N and 30% on Si. Si moves furthest.", "The spectrum has no gap wider than 6 cm⁻¹."]}, "run_times": {"this_property": ["r²SCAN single point, 35 runs: from 7 s (8 atoms, 128 k-points) to 14 s (16 atoms, 64 k-points) on 4 vCPUs (AMD EPYC), summing to 6.0 min.", "r²SCAN single point, 94 runs: from 6 s (32 atoms, 32 k-points) to 23 s (64 atoms, 16 k-points) on 16 vCPUs (AMD EPYC), summing to 19 min.", "r²SCAN DFPT permittivity and Born charges with their ground state (8 atoms, 128 k-points, further k-points of its own for the field's response): 7 s on 4 vCPUs (AMD EPYC 9R45).", "phonopy, phonon spectrum and thermal properties from given force constants (8 atoms): 4 s on 4 vCPUs (AMD EPYC).", "phonopy, phonon density of states from given force constants (8 atoms): 2 s on 4 vCPUs (AMD EPYC).", "phonopy, phonon dispersion from given force constants (8 atoms): 2 s on 4 vCPUs (AMD EPYC).", "Together these used 5.5 vCPU-hours."]}}